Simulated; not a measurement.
{"formula": "Sr2Ag2AsP", "space_group": "P-6m2", "property": "refractive index and optical absorption", "method": {"name": "r²SCAN by independent particles, moved to HSE06's gap, without excitons, local fields, phonons or spin–orbit coupling", "program": "dft", "known_error": "In our tests on 54 crystals with direct gaps over 1.2 eV, it missed the refractive index measured below the gap by 3% on average, while Abbe numbers were about a quarter too high, and absorption near the edge was often only half the measured."}, "notes": ["The onsets share the error of HSE06's gap. In our tests on 80 compounds of Cu or Ag, HSE06 missed the measured gap by 0.35 eV on average, and was usually too narrow."], "caution": "Some of these results are doubtful; see the notes after them.", "values": {"refractive_index_at_long_wavelengths": 3.38, "electronic_permittivity": 11.4, "refractive_index_at_589_nm": 3.77, "refractive_index_at_589_nm_by_polarisation": {"across c": 3.93, "along c": 3.49}, "birefringence_at_long_wavelengths": 0.695, "birefringence_at_589_nm": 0.435, "abbe_number": null, "onset_of_direct_absorption_at_1_per_μm_eV": 0.63, "onset_above_band_gap_eV": 0.03, "onset_of_direct_absorption_at_10_per_μm_eV": 2.0, "direct_absorption_at_589_nm_per_μm": 13, "efficiency_of_an_ideal_solar_cell_0.5_μm_thick_by_direct_absorption_percent": 18.1}, "structure": {"cell": {"a": 4.475, "c": 8.345}, "sites": [["Sr", "2g", 0, 0, 0.2467], ["Ag", "1c", "1/3", "2/3", 0], ["Ag", "1f", "2/3", "1/3", 0.5], ["As", "1d", "1/3", "2/3", 0.5], ["P", "1e", "2/3", "1/3", 0]], "relaxed_in": "r²SCAN", "starting_structure": "a calculated one from the Open Quantum Materials Database"}, "ground_state": {"method": "r²SCAN", "program": "dft", "energy_above_hull_meV_per_atom": 5, "magnetic_order": "none"}, "notes_on_the_results": {"notes": ["Every transition is moved up by 0.28 eV, which makes the least direct gap 0.60 eV, as in HSE06. That is also its band gap.", "The transition across r²SCAN's least direct gap, at Γ, is allowed: its Kane energy 2|p|²/m is 6.84 eV, as a mean over polarisations (10 across c and 0.00 along c). That is summed over the 2 transitions within about 0.03 eV of the lowest.", "Some polarisation reaches 1 per μm at 0.61 eV, and at 2.34 eV all of them do, a spread of 1.72 eV. By axis, it is first reached at 0.61 eV across c and 2.34 eV along c.", "Up to 8 eV, the mean ε₂, smoothed by 0.1 eV, has peaks of 23 at 3.0 eV and 4.9 at 6.4 eV.", "Light of 589 nm lies above the direct gap, so the index there is the real part of a complex one, which we haven't tested and which can change fast with the wavelength. The mean index rises by 0.6548 from 656 to 486 nm, for an Abbe number of 4.2, which doesn't count, since the crystal absorbs at or near those wavelengths.", "Sunlight (AM1.5G) offers 62.4 mA/cm² above the band gap of 0.60 eV, of which a film 500 nm thick on a mirror, with no reflection at its front, absorbs 60.1. With only the radiative loss of a perfect absorber with that gap, a film's efficiency would be 18.1%.", "The remaining notes are on the crystal's structure and ground state.", "In r²SCAN, a gap as narrow as this crystal's is often half the real one, or less."]}, "run_times": {"this_property": ["HSE06 single point (6 atoms, 144 k-points): 15 s on 16 vCPUs (AMD EPYC).", "r²SCAN single point with independent-particle optics (6 atoms, 320 k-points, 77 bands, k·p interpolation between the k-points): 43 s on 4 vCPUs (AMD EPYC).", "r²SCAN single point with independent-particle optics (6 atoms, 320 k-points, 1 k-point for the optics, 19 empty bands): 15 s on 4 vCPUs (AMD EPYC).", "Together these used 7.9 vCPU-minutes."]}}